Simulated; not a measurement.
{"formula": "LiScW2O8", "space_group": "C2/c", "property": "spin–orbit splittings at the band edges", "method": {"name": "r²SCAN with spin–orbit coupling", "program": "dft", "known_error": "In our tests on 11 semiconductors with no atom heavier than tellurium, r²SCAN's split-off energies were typically 5% under the measured ones (in Carrier and Wei, arXiv:cond-mat/0403409), while its gaps are usually too narrow, and its spin splittings have had only one test against measurement (Sakano et al., arXiv:1205.3005)."}, "notes": ["The bands, and so the gap, were made self-consistent with spin–orbit coupling, with no atom moved.", "The crystal has an inversion, which with time reversal keeps every level twofold, so no band's spins are split.", "Coordinates of k are in the reciprocal axes of the conventional cell.", "The remaining notes are on the crystal's structure and ground state.", "In a wide-gap oxide of Ti, V, Nb, Ta, Mo or W, the gap in r²SCAN is typically 0 to 15% below the measured edge of absorption, by our tests."], "values": {"r²SCAN_gap_without_the_coupling_eV": 3.83, "r²SCAN_gap_with_the_coupling_eV": 3.81, "valence_top_at": "near k = (0.04, 0.04, −0.29)", "conduction_bottom_at": "near k = (0.67, 0, 0.08)", "valence_spin_splitting_meV": 0, "valence_spin_splitting_coefficient_α_eV_Å": 0, "conduction_spin_splitting_meV": 0, "conduction_spin_splitting_coefficient_α_eV_Å": 0}, "structure": {"cell": {"a": 9.531, "b": 11.596, "c": 4.923, "beta": 90.86}, "sites": [["Li", "4e", 0, 0.1492, 0.25], ["Sc", "4e", 0, 0.6633, 0.25], ["W", "8f", 0.2422, 0.0907, 0.7461], ["O", "8f", 0.1274, 0.3191, 0.0964], ["O", "8f", 0.1205, 0.1908, 0.6027], ["O", "8f", 0.1431, 0.4438, 0.5653], ["O", "8f", 0.1433, 0.0488, 0.0551]], "relaxed_in": "r²SCAN", "starting_structure": "a calculated one from the Materials Project"}, "ground_state": {"method": "r²SCAN", "program": "dft", "energy_above_hull_meV_per_atom": 0, "magnetic_order": "none"}, "notes_on_the_results": {"notes": ["Without the coupling, neither edge is a threefold level that lies clear of the other bands, so no split-off energy is given."]}, "run_times": {"this_property": ["r²SCAN+SOC single point with band energies (24 atoms, 36 k-points, with a search for the band edges over many further k-points): 14 s on 16 vCPUs (AMD EPYC)."]}}